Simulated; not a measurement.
{"formula": "TiCuSb", "space_group": "I4/mmm", "property": "Bader charges", "method": {"name": "r²SCAN, with Bader's analysis of the density", "program": "our DFT code", "known_error": "In our tests on over 100 crystals, our DFT code's and VASP's mean charges of an element differed by 0.01 e in the median, and by about 0.3 e at most, in perchlorates, where our DFT code's match a calculation with all the electrons."}, "notes": ["A Bader charge is not an oxidation state: in a salt it's usually smaller, and in an alloy it also counts how the atoms share the space.", "Our own script averages the atoms' charges, and gives any maximum of the density on a bond between two like atoms of a non-metal or metalloid to those atoms.", "Electrons between the atoms, as in an electride, count as an atom's unless the density has a maximum there.", "The values leave out spin–orbit coupling."], "structure": {"cell": {"a": 3.918, "c": 13.48}, "sites": [["Ti", "4e", 0, 0, 0.1574], ["Cu", "4c", 0, 0.5, 0], ["Sb", "4e", 0, 0, 0.36]], "relaxed_in": "r²SCAN", "starting_structure": "a calculated one from the Alexandria database"}, "values": {"mean_charges_e": {"Ti": 1.26, "Cu": -0.24, "Sb": -1.03}, "mean_basin_volumes_Å3": {"Ti": 11.6, "Cu": 13.9, "Sb": 26.2}}, "ground_state": {"method": "r²SCAN", "program": "our DFT code", "energy_above_hull_meV_per_atom": 110, "magnetic_order": "none"}, "run_times": {"this_property": ["Our DFT code, r²SCAN single point with Bader charges (6 atoms, 972 k-points): 21 s on 4 vCPUs (Intel Xeon)."]}}